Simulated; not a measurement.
{"formula": "Au(SeO3)Cl", "space_group": "P-1", "property": "point defect", "of": {"defect": "C on O's site", "site": ["O", "2i", 0.0864, 0.0043, 0.6831]}, "method": {"name": "r²SCAN+rVV10 supercell at one k-point, searched from several starting structures in PBEsol, corrected for its size, and set against HSE06's band edges", "program": "VASP 6.6.1, with our DFT code for the band edges and the permittivity, and pydefect 0.10.1 for the correction", "known_error": "Twenty-four acceptors' levels were 0.26 eV from measured ones on average, and mostly too deep; formation energies were 0.5 eV off for Schottky and Frenkel pairs, nearly all in halides, and a like calculation of neutral oxygen vacancies was 0.8 eV off."}, "notes": ["The remaining notes are on the crystal's structure and ground state.", "In our tests on compounds of Rh, Ir, Pd, Pt or Au with oxygen or a halogen, the gap in r²SCAN+rVV10 was typically 30 to 50% narrower than HSE06's, which may itself be too wide."], "caution": "Some of these results are doubtful; see the notes after them.", "structure": {"cell": {"a": 4.171, "b": 9.725, "c": 10.543, "alpha": 80.25, "beta": 87.65, "gamma": 86.92}, "sites": [["Au", "1a", 0, 0, 0], ["Au", "1b", 0, 0, 0.5], ["Au", "2i", 0.003, 0.5801, 0.1864], ["Se", "2i", 0.2212, 0.7134, 0.8982], ["Se", "2i", 0.3072, 0.1337, 0.7263], ["Cl", "2i", 0.2719, 0.1992, 0.432], ["Cl", "2i", 0.357, 0.497, 0.654], ["O", "2i", 0.0288, 0.7628, 0.2457], ["O", "2i", 0.0864, 0.0043, 0.6831], ["O", "2i", 0.0695, 0.3982, 0.1261], ["O", "2i", 0.0886, 0.1706, 0.0699], ["O", "2i", 0.3447, 0.6468, 0.0502], ["O", "2i", 0.3766, 0.0459, 0.8788]], "relaxed_in": "r²SCAN+rVV10", "starting_structure": "a measured one from the Crystallography Open Database"}, "values": {"host_band_gap_eV": 2.75, "stable_charges": null, "transition_levels": [{"charges": "+2/+1", "above_valence_band_eV": 0.62, "below_conduction_band_eV": 2.14}, {"charges": "+1/0", "above_valence_band_eV": null, "below_conduction_band_eV": null}], "formation_energy_with_fermi_level_at_valence_band_top_eV": {"+2": 3.5, "+1": 4.11, "0": null}, "formation_energy_with_fermi_level_in_mid_gap_eV": null, "growth_for_these_energies": {"chemical_potentials_from_elements_at_0_K_eV": {"C": -3.12, "O": -0.52}, "in_equilibrium_with": ["elemental Au", "solid AuCl₂ from the Materials Project", "solid CO₂ from the Materials Project", "solid SeO₂ from the Materials Project"]}, "unpaired_electrons": {"+2": 0, "+1": 1, "0": 0}}, "ground_state": {"method": "r²SCAN+rVV10", "program": "our DFT code", "energy_above_hull_meV_per_atom": 0, "magnetic_order": "none"}, "notes_on_the_results": {"notes": ["Charges from +2 to −2 were calculated, in a supercell of 72 atoms whose images lie 10.8 Å apart. There, at one mean-value k-point, away from Γ, VASP relaxed 19 defect structures with PBEsol, and then, with r²SCAN+rVV10, the best at each charge that the defect held. A relaxation stops, often at its first step in the second functional, once it is predicted to gain under 4 meV more in the first or 8 meV in the second, and that gain is counted. One that runs out of steps may have up to 50 meV left. The size correction (after Kumagai and Oba) uses a static permittivity of 4.0 to 8.3 by axis. Of three sites it is on the one that is lowest at a charge of −2, by 0.37 and 0.62 eV in PBEsol. Its other charges were started only there, and on another site its levels may differ. Of the six sites that O has, only three were calculated.", "Aligned by the mean electrostatic potential, HSE06's valence-band top lies 0.65 eV below r²SCAN+rVV10's, and its conduction-band bottom 0.46 eV above r²SCAN+rVV10's, whose gap is 1.65 eV with the supercell's settings. These values leave out spin–orbit coupling, which hardly changes the ground state's gap. Unless it is said below, a deep level stays put while those edges move, so its depth changes by that edge's shift.", "At a charge of 0, it has 1 O at 1.20 Å and 1 Au at 1.99 Å, where O had 1 Se at 1.73 Å and 1 Au at 1.99 Å (of which 1 Se is now 2.03 Å away), and lies 1.4 Å off the site, and one O atom has moved 1.2 Å off its site. At a charge of +1, with one unpaired electron and 57% of the atoms' spin on one Se, three O and one Au, it has 1 O at 1.18 Å and 1 Au at 1.96 Å, where O had 1 Se at 1.73 Å and 1 Au at 1.99 Å (of which 1 Se is now 2.26 Å away), and lies 0.4 Å off the site, and one O atom has moved 1.9 Å towards the defect's site. At a charge of +2, it has 1 O at 1.23 Å and 1 Au at 1.97 Å, where O had 1 Se at 1.73 Å and 1 Au at 1.99 Å (of which 1 Se is now 2.07 Å away), and one O atom has moved 1.5 Å towards the defect's site.", "By these energies the crystal can't form from Cl₂ and O₂ at 1000 K and 1 bar (−1.20 eV for Cl and −1.10 eV for O), so the growth that needs the least of those gases is taken, whether or not it is the best.", "The following capture's numbers are only for information, and aren't settled, since the energy of one of its two charges isn't. At a charge of +1 the defect can capture an electron from the conduction-band bottom, which frees 1.84 eV. Its luminescence isn't settled, since with the atoms held the charge of 0 came out below its relaxed state, so these numbers are only for information. The relaxation is −0.14 eV within the cell, and −0.05 eV with the correction for its size, which would put the emission's peak at 1.89 eV.", "At a charge of 0 the search missed a lower structure, that of the next charge, so its energy and levels aren't settled. That charge may be the lowest in mid-gap, so the energy there isn't settled.", "These numbers aren't settled, and are only for information. The charges that came out stable are +2, +1 and 0. With the Fermi level at the valence-band top, the formation energy came out at 5.03 eV at a charge of 0. Counted from the valence-band top, the runs put the level (+1/0) at 0.92 eV. In mid-gap the formation energy came out at 5.03 eV.", "With the Fermi level at the valence-band top, the formation energy is 10.50 eV at a charge of −1 and 14.55 eV at −2. By these runs those charges are never stable, and in a larger cell the defect may not keep them.", "The level (+2/+1) lies inside r²SCAN's own valence band, and would leave the gap if it moved with that edge to HSE06's. Only the nearest neighbours are listed, so longer bonds may be left out. HSE06 often makes so wide a gap too narrow, by a few tenths of an eV or, in the widest, by over 2 eV, so levels may lie further from one edge or both than is given, and one just inside the true gap may be missed. The edges' error also passes into the formation energies of charged states, and of those with a shallow or localised carrier."]}, "run_times": {"this_property": ["Our DFT code, r²SCAN single point (24 atoms, 24 k-points): 25 s on 4 vCPUs (AMD EPYC).", "Our DFT code, r²SCAN single point (24 atoms, 96 k-points): 20 s on 16 vCPUs (AMD EPYC).", "Our DFT code, r²SCAN single point with band energies, 3 runs (24 atoms, 24 k-points): from 13 s (bands at 30 k-points) to 21 s (bands at 109 k-points) on 16 vCPUs (AMD EPYC), summing to 54 s.", "Our DFT code, HSE06 single point with band energies (24 atoms, 24 k-points, bands at 1 k-point): 4.6 min on 16 vCPUs (Intel Xeon).", "Our DFT code, r²SCAN single point with band energies (24 atoms, 56 k-points, bands at 4 k-points): 14 s on 16 vCPUs (Intel Xeon).", "Our DFT code, r²SCAN DFPT Γ-point phonons, permittivity and Born charges with their ground state (24 atoms, 40 k-points, further k-points of its own for the field's response): 4.0 min on 16 vCPUs (Intel Xeon).", "pydefect, finite-size charge corrections, 21 runs: 2 to 3 s each on 4 vCPUs, summing to 47 s.", "Its runs, timed or not, include those on the perfect crystal, and any on an element, but not those behind its hull of competing phases."]}}